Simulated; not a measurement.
{"material": "amorphous Al₅₅Hf₄₅ oxynitride with 46% N", "family": "amorphous high-κ oxides", "design": {"base": "Hf", "second": "Al", "second_percent": 55, "third": null, "third_percent": 0, "fourth": null, "fourth_percent": 0, "nitrogen": 46}, "nominal_atomic_percent": {"Al": 22.89, "Hf": 18.73, "N": 26.85, "O": 31.52}, "method": "One cell of this glass, which learned potentials quenched from the melt and DFT then relaxed. One cell's values scatter about the glass's. Springs kept the hot anions from pairing. So fast a quench leaves more disorder than a real glass has, and the composition may really crystallise or unmix. VASP then calculated the cells in r²SCAN+rVV10 at one k-point, without spin. A cell counts as relaxed if no force is over 0.15 eV/Å. A learned potential proposes how the ions follow a strain or a field, and directions in which it slides are pinned. That can leave one cell's modulus a fifth too high. The moduli are Voigt's averages, an upper bound. Neighbours are counted within 1.32 times the cation's usual distance to its three nearest anions, and their means are over the cations. The mean bond length averages each kind of bond's median. The formation energy is from the elements' crystals and molecules, whose runs had their own cutoff and k-meshes, with no correction. The electrons' responses are plain r²SCAN's. The spectrum is of independent electrons on a finer mesh, with the empty bands raised by HSE06's shift. Tauc's line is fitted where α is 30,000 to 200,000 per cm, and no gap is given where it ends well below the cells' lowest transitions. The index is at 633 nm, from ε∞ in a finite field, with that spectrum's dispersion.", "check_against_measurements": {"summary": "Against measurements on dense films and bulk glasses of oxides and oxynitrides, this method's mean error, and its root-mean-square error in a change, were: density 1% low and 5% (45 cases); Young's modulus 18% low and 21% (29 cases); index 1% high and 3% (34 cases); dielectric constant κ 3% low and 37% (76 cases); Tauc gap 13% low and 23% (31 cases, and 1 with no value). Over amorphous materials of all sorts, they were 1% high and 2% for 50 bond lengths, and 1% high and 13% for 53 coordination numbers. No formation energy or thermal conductivity was compared.", "properties": {"density": {"bar": "met", "least_change_taken_as_resolved": "12%"}, "Young's modulus": {"bar": "missed, with an error in a change of 21% (23% among films), against a bar of 11% and 64% for predicting no change", "least_change_taken_as_resolved": "26%"}, "refractive index": {"bar": "missed, with an error in a change of 4.1% among films, against a bar of 3.5% and 19% for predicting no change", "least_change_taken_as_resolved": "7%"}, "dielectric constant κ": {"bar": "missed, with an error in a change of 37% (45% among films), against a bar of 15% and 90% for predicting no change", "least_change_taken_as_resolved": "57%"}, "Tauc gap": {"bar": "missed, with an error in a change of 23%, against a bar of 9% and 39% for predicting no change", "least_change_taken_as_resolved": "26%"}, "mean bond length": {"bar": "missed, with an error in a change of 2.7% among films, against a bar of 2% and 22% for predicting no change", "least_change_taken_as_resolved": "4%"}, "mean coordination number": {"bar": "missed, with an error in a change of 13% (15% among films), against a bar of 10% and 69% for predicting no change", "least_change_taken_as_resolved": "17%"}}}, "atoms_in_the_cell": {"Al": 23, "Hf": 19, "N": 27, "O": 32}, "density_g_per_cm3": 6.622, "youngs_modulus_gpa": 162.637, "mean_coordination": 4.81, "mean_bond_length_angstrom": 1.983, "formation_energy_ev_per_atom": -2.49, "bulk_modulus_gpa": 141.321, "shear_modulus_gpa": 62.161, "failures": [], "structure_from_the_learned_potential": {"cubic_cell_side_angstrom": 10.709, "positions_angstrom": {"Al": [[7.895, 0.61, 9.83], [9.491, 7.574, 6.721], [5.806, 6.681, 2.921], [1.027, 3.63, 2.831], [3.935, 5.712, 8.716], [2.006, 6.885, 7.003], [3.718, 8.742, 8.548], [2.256, 2.351, 0.563], [5.531, 3.158, 10.478], [3.587, 4.915, 1.39], [2.879, 3.295, 4.829], [2.728, 6.27, 4.033], [8.673, 2.726, 6.857], [7.551, 5.409, 5.144], [7.072, 6.127, 0.133], [0.132, 2.311, 9.313], [9.154, 5.548, 2.514], [4.259, 2.733, 7.625], [5.661, 3.808, 3.025], [5.439, 1.698, 4.612], [7.283, 9.062, 1.37], [6.973, 1.195, 1.902], [7.484, 8.573, 8.589]], "Hf": [[4.804, 9.63, 3.55], [9.572, 10.552, 7.098], [0.701, 8.038, 1.698], [8.405, 3.543, 10.264], [1.4, 5.064, 10.092], [3.248, 0.177, 6.048], [0.508, 8.474, 9.307], [6.236, 0.036, 7.382], [0.611, 8.956, 4.687], [5.143, 7.542, 6.136], [6.803, 5.354, 8.017], [0.794, 1.936, 6.158], [10.091, 0.28, 1.205], [8.671, 2.491, 3.882], [10.594, 5.177, 5.193], [7.619, 9.15, 4.666], [4.135, 7.627, 0.803], [2.251, 0.519, 2.729], [4.819, 0.394, 10.426]], "N": [[3.599, 5.863, 10.529], [4.617, 2.05, 9.292], [6.004, 7.955, 4.16], [6.833, 8.842, 6.797], [0.534, 9.895, 2.807], [9.404, 8.732, 8.257], [4.014, 6.207, 2.648], [6.826, 1.859, 0.198], [1.303, 10.623, 5.612], [4.743, 7.244, 8.144], [1.971, 4.093, 1.311], [9.455, 1.65, 10.343], [6.485, 4.633, 9.983], [6.535, 10.048, 9.332], [3.904, 0.688, 4.109], [0.895, 6.955, 10.59], [9.475, 9.065, 5.518], [1.751, 4.716, 4.33], [2.763, 2.425, 6.478], [6.64, 2.323, 3.296], [9.943, 3.948, 3.152], [2.019, 8.441, 8.0], [0.189, 1.183, 7.879], [0.416, 6.938, 6.092], [8.028, 1.044, 7.727], [6.241, 7.431, 1.188], [3.417, 1.064, 1.111]], "O": [[3.96, 9.108, 5.373], [3.896, 9.182, 10.258], [6.681, 5.218, 3.402], [1.691, 2.249, 3.846], [4.179, 10.317, 7.814], [10.353, 3.659, 6.475], [8.937, 6.063, 4.243], [3.253, 6.642, 5.699], [8.693, 1.05, 2.464], [4.805, 4.417, 7.856], [8.328, 5.122, 0.988], [8.195, 9.046, 2.822], [7.461, 6.936, 9.285], [6.088, 5.763, 6.044], [8.079, 3.748, 8.205], [9.425, 1.479, 5.462], [7.883, 3.644, 5.472], [0.564, 9.646, 0.181], [4.533, 3.408, 4.321], [3.421, 9.046, 2.245], [6.431, 0.048, 4.76], [9.835, 7.061, 2.012], [5.276, 1.694, 6.433], [4.931, 3.761, 1.412], [1.519, 7.443, 3.489], [0.864, 1.661, 1.526], [8.451, 6.115, 6.729], [8.432, 9.973, 0.352], [10.313, 4.107, 9.684], [6.023, 10.348, 1.773], [2.205, 5.525, 8.202], [1.774, 2.796, 9.669]]}}, "structure_relaxed_by_dft": {"cubic_cell_side_angstrom": 10.712, "positions_angstrom": {"Al": [[7.902, 0.616, 9.828], [9.488, 7.576, 6.732], [5.8, 6.68, 2.924], [1.016, 3.617, 2.838], [3.935, 5.71, 8.712], [2.003, 6.881, 7.001], [3.725, 8.742, 8.554], [2.255, 2.353, 0.577], [5.547, 3.166, 10.468], [3.589, 4.907, 1.397], [2.87, 3.316, 4.837], [2.721, 6.267, 4.029], [8.668, 2.722, 6.862], [7.533, 5.4, 5.14], [7.094, 6.133, 0.132], [0.149, 2.317, 9.313], [9.165, 5.556, 2.518], [4.26, 2.735, 7.623], [5.65, 3.8, 3.023], [5.429, 1.692, 4.606], [7.286, 9.07, 1.361], [6.989, 1.2, 1.896], [7.486, 8.579, 8.598]], "Hf": [[4.803, 9.636, 3.526], [9.593, 10.555, 7.107], [0.724, 8.05, 1.704], [8.421, 3.546, 10.263], [1.409, 5.069, 10.104], [3.256, 0.174, 6.052], [0.512, 8.479, 9.311], [6.236, 0.044, 7.38], [0.608, 8.955, 4.697], [5.13, 7.55, 6.133], [6.812, 5.358, 8.017], [0.803, 1.939, 6.149], [10.092, 0.282, 1.2], [8.664, 2.488, 3.897], [10.57, 5.18, 5.197], [7.622, 9.157, 4.672], [4.145, 7.606, 0.788], [2.231, 0.524, 2.741], [4.816, 0.391, 10.433]], "N": [[3.607, 5.844, 10.53], [4.628, 2.047, 9.289], [5.995, 7.962, 4.158], [6.838, 8.848, 6.802], [0.526, 9.895, 2.801], [9.402, 8.73, 8.268], [4.009, 6.206, 2.643], [6.847, 1.876, 0.196], [1.301, 10.632, 5.597], [4.75, 7.244, 8.154], [1.97, 4.097, 1.325], [9.467, 1.648, 10.328], [6.5, 4.644, 9.986], [6.538, 10.059, 9.338], [3.901, 0.683, 4.099], [0.89, 6.96, 10.595], [9.486, 9.069, 5.534], [1.732, 4.719, 4.334], [2.77, 2.423, 6.475], [6.638, 2.317, 3.297], [9.938, 3.954, 3.171], [2.025, 8.437, 8.003], [0.219, 1.185, 7.879], [0.407, 6.935, 6.1], [8.046, 1.042, 7.732], [6.243, 7.435, 1.188], [3.404, 1.045, 1.12]], "O": [[3.942, 9.111, 5.352], [3.905, 9.174, 10.267], [6.667, 5.211, 3.413], [1.686, 2.25, 3.867], [4.191, 10.309, 7.816], [10.339, 3.653, 6.469], [8.919, 6.074, 4.245], [3.248, 6.646, 5.694], [8.704, 1.071, 2.462], [4.818, 4.417, 7.859], [8.351, 5.129, 0.991], [8.187, 9.069, 2.824], [7.468, 6.94, 9.288], [6.081, 5.776, 6.047], [8.084, 3.743, 8.208], [9.424, 1.46, 5.461], [7.87, 3.639, 5.476], [0.578, 9.657, 0.172], [4.52, 3.396, 4.309], [3.419, 9.008, 2.236], [6.421, 0.051, 4.757], [9.857, 7.071, 2.037], [5.272, 1.69, 6.429], [4.935, 3.756, 1.402], [1.517, 7.443, 3.493], [0.857, 1.678, 1.542], [8.448, 6.112, 6.729], [8.439, 9.986, 0.353], [10.324, 4.112, 9.692], [6.022, 10.362, 1.756], [2.207, 5.524, 8.202], [1.789, 2.807, 9.683]]}}, "run_times": ["melt and quench on the learned potential PET-MAD-S 1.6 (with VASP's single points, to correct its pressure), 6 runs (101 to 103 atoms): 4,839 to 7,153 s each on 4 vCPUs (AMD EPYC).", "r²SCAN+rVV10 relaxation in VASP, 6 runs (101 to 103 atoms): 260 to 577 s each on 16 vCPUs (AMD EPYC, Intel Xeon).", "r²SCAN response to a field in VASP, 4 runs (101 to 103 atoms): 755 to 1,446 s each on 16 vCPUs (AMD EPYC, Intel Xeon).", "r²SCAN+rVV10 force constants in VASP, 4 runs (101 to 103 atoms): 452 to 845 s each on 16 vCPUs (AMD EPYC, Intel Xeon).", "r²SCAN+rVV10 elastic constants in VASP, 6 runs (101 to 103 atoms): 605 to 1,102 s each on 16 vCPUs (AMD EPYC).", "HSE06 levels in VASP, 4 runs (101 to 103 atoms): 162 to 215 s each on 16 vCPUs (AMD EPYC).", "r²SCAN optical spectrum in VASP, 4 runs (101 to 103 atoms): 589 to 923 s each on 16 vCPUs (AMD EPYC)."]}